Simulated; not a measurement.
{"material": "amorphous SiO₂/largely crystalline HfO₂ with an oxide layer of 50% Ra and 50% Zr", "family": "dipole layers between amorphous silica and largely crystalline hafnia", "design": {"dopant": "Zr", "codopant": "Ra", "share": 50}, "added_cations_1e14_per_cm2": {"Ra": 3.63, "Zr": 3.63}, "method": "Learned potentials made this structure. NEP89 quenched the two films, and PET-MAD relaxed them, and then, with every mass set to 25 u, melted the middle of the stack at 5000 K, held it at 3200 K for 4.5 ps, cooled it to 1400 K in 9 ps and then to 100 K, and relaxed it. r²SCAN at 500 eV (PAW, Γ point, dipole correction) then relaxed it for up to 12 steps, towards 0.12 eV/Å. Atoms tagged 0 stayed where the potentials put them, and those tagged 2 moved as one body. The undoped stacks' and crystalline oxides' values were calculated beforehand in the DFT code, with the same PAW files. A threshold shift is the vacuum step of a blank, which is the same stack with a layer of HfO₂, less this stack's.", "check_against_measurements": "This method missed its check: for six elements, differences between mean shifts were 0.32 V off, where 0.25 was allowed and predicting no change gives 0.44. That supports a large change's direction, and not its size. The other quantities are unchecked. No measured shift was compared for Ra. No measured shift was compared for Zr.", "limits": "There is no silicon channel, gate metal or fixed charge, and the layer was put at the interface by hand. The potentials have no explicit long-range electrostatics. PET-MAD's energies favour large dipoles more than r²SCAN's do, so it probably exaggerates differences between layers. The slab's free faces can set its gap. The melt's height is fixed by an assumed volume for each oxide, which the added thickness mostly repeats.", "note": "This is one small glass. Its step scatters from glass to glass by 0.6 to 1.2 V, depending on the layer, so only the mean of many is a prediction. A state's shares are as the DFT code divides it among the atoms, and another division would give other shares.", "zero_of_the_shifts": "The blank only adds HfO₂ to HfO₂, which should shift nothing, yet its vacuum step lies 0.26 ± 0.05 V from that of the stack with no layer, for an unknown cause. So the zero of these shifts is unsure by about that much, and those from the blank were mostly more negative than the measured ones.", "threshold_shift_of_all_cells_V": {"mean": -0.737, "standard_error": 0.071, "cells": 128, "mean_from_the_stack_with_no_layer": -0.472}, "r2SCAN": {"vacuum_step_hafnia_less_silica_eV": -1.526, "slab_gap_eV": 4.178, "highest_filled_state_shares": {"O": 0.95, "Si": 0.04, "Hf": 0.0, "Ra": 0.01, "Zr": 0.0}, "lowest_empty_state_shares": {"O": 0.48, "Si": 0.01, "Hf": 0.34, "Ra": 0.13, "Zr": 0.04}, "threshold_shift_V": 0.098, "largest_force_left_eV_per_angstrom": 0.049, "dopants": {"Ra": {"effective_coordination_number": 6.22, "oxygen_bond_angstrom": 2.821, "share_of_its_oxygens_on_Si": 0.57, "share_of_its_oxygens_on_Hf": 0.35}, "Zr": {"effective_coordination_number": 4.7, "oxygen_bond_angstrom": 2.03, "share_of_its_oxygens_on_Si": 0.5, "share_of_its_oxygens_on_Hf": 0.39}}, "Si_O_Si_bridges": 42, "oxygens_on_one_Si": 12, "O_O_bonds": 0}, "structure_from_the_learned_potentials": {"cell_angstrom": [10.5, 10.5, 30.0], "elements": "O Si Si Si O O O Si O O O Si Si O Si O Si Si Si O Si O O Si O O O Si Si O O O O O Si O O Si O O Si O O O O Si O O Si O O O O Si O Si O O O Si Si O O Si O O O O O O O O O O O O O O O Hf O O O Hf O O O Hf O O Hf O Hf O O O O Hf O O O Hf O O Hf O O Hf Hf Hf O O O Hf O Hf O O O O O Hf Hf Hf Hf O O O Hf Hf O O Hf O O O Hf Hf Hf O Hf O O O Ra Zr O O O O O O Ra Zr O Zr O O O Ra O Ra Zr O", "tags": "00111100000110111001000110100110001110100111110011010100111110001101111012212111111212121221211121122221122121122121221212122111122212221121222111111111111111111111", "positions_angstrom": [[3.377, 3.662, 6.138], [4.443, 4.417, 7.121], [6.925, 6.309, 9.303], [6.258, 9.725, 16.619], [7.308, 5.539, 14.775], [1.327, 7.71, 12.786], [4.053, 10.207, 8.586], [3.452, 9.07, 7.583], [10.32, 10.194, 5.951], [0.429, 7.787, 7.234], [9.6, 4.135, 7.449], [5.131, 8.505, 12.594], [4.698, 10.28, 10.106], [0.727, 4.237, 5.494], [8.773, 2.367, 12.558], [3.628, 0.773, 10.869], [0.462, 6.975, 11.681], [1.226, 7.245, 8.583], [0.24, 4.218, 8.568], [3.241, 5.131, 14.168], [5.361, 7.169, 7.066], [0.87, 9.965, 8.406], [9.397, 2.346, 5.46], [8.009, 7.961, 11.691], [0.519, 1.018, 10.455], [4.699, 8.564, 6.679], [8.146, 1.678, 11.249], [9.644, 3.925, 5.862], [10.428, 0.563, 9.081], [6.36, 3.052, 14.946], [8.864, 10.469, 9.311], [4.219, 6.012, 6.999], [7.773, 5.666, 8.093], [6.551, 6.678, 6.074], [3.58, 2.219, 11.626], [4.803, 3.019, 10.953], [10.352, 3.713, 10.028], [0.819, 9.331, 6.906], [6.775, 1.446, 18.934], [2.749, 7.837, 8.421], [1.814, 3.294, 6.34], [7.826, 7.159, 10.302], [4.684, 8.937, 11.059], [5.214, 9.168, 20.336], [10.321, 2.93, 12.508], [4.129, 5.614, 12.861], [6.019, 4.172, 6.729], [0.948, 5.666, 8.679], [7.849, 0.252, 10.51], [6.263, 0.249, 10.081], [9.992, 1.498, 7.828], [9.38, 7.259, 12.251], [1.41, 1.772, 5.93], [4.648, 4.423, 10.169], [2.364, 9.515, 6.455], [7.235, 5.285, 6.584], [4.25, 7.219, 13.081], [2.185, 3.065, 11.406], [0.694, 7.6, 10.157], [0.705, 3.739, 11.406], [6.743, 4.262, 13.929], [4.112, 3.984, 8.646], [5.928, 7.349, 8.594], [10.37, 1.303, 6.246], [6.087, 5.144, 10.039], [3.742, 1.902, 13.191], [1.483, 3.366, 7.938], [8.224, 9.56, 11.572], [6.658, 7.873, 12.588], [0.695, 5.331, 11.828], [3.767, 5.34, 11.258], [8.346, 4.826, 5.467], [3.273, 1.354, 18.928], [3.383, 5.261, 22.722], [10.382, 0.01, 22.719], [8.675, 1.396, 20.739], [6.881, 7.788, 22.532], [5.055, 1.383, 20.837], [5.528, 4.819, 13.048], [3.327, 7.97, 20.417], [5.126, 3.917, 20.616], [1.651, 1.444, 20.949], [2.565, 0.038, 15.141], [10.382, 3.787, 24.108], [1.581, 9.141, 20.868], [8.631, 2.494, 24.479], [10.398, 4.17, 18.757], [1.632, 1.124, 23.002], [1.844, 5.201, 16.821], [5.131, 7.746, 24.487], [3.383, 3.786, 24.105], [6.652, 6.856, 18.716], [5.134, 1.123, 23.002], [0.026, 6.702, 18.903], [1.685, 6.622, 20.822], [8.883, 0.785, 16.968], [3.381, 2.535, 22.518], [8.685, 0.266, 18.937], [3.12, 9.333, 18.849], [1.636, 4.934, 24.539], [3.382, 0.008, 22.716], [8.632, 6.379, 23.019], [1.631, 2.493, 24.472], [8.676, 3.928, 20.621], [1.654, 5.358, 19.046], [8.632, 10.19, 24.536], [10.383, 5.263, 22.726], [6.856, 7.966, 20.397], [10.381, 9.043, 24.114], [1.615, 0.069, 19.482], [3.377, 6.664, 18.855], [5.132, 2.492, 24.474], [10.375, 2.539, 22.521], [8.775, 5.374, 19.083], [5.133, 4.932, 24.537], [10.346, 8.045, 20.369], [10.373, 7.79, 22.533], [8.629, 7.747, 24.494], [0.078, 1.466, 18.935], [6.881, 2.536, 22.519], [4.729, 10.237, 16.984], [8.632, 1.126, 23.004], [6.917, 2.842, 20.388], [5.134, 6.375, 23.015], [6.884, 3.786, 24.107], [8.472, 9.159, 20.289], [5.112, 6.633, 20.845], [10.489, 9.489, 18.839], [5.035, 0.239, 19.087], [3.382, 9.042, 24.111], [6.884, 5.262, 22.724], [1.633, 10.189, 24.533], [10.398, 2.836, 20.423], [5.131, 10.188, 24.534], [1.629, 7.747, 24.486], [8.634, 4.934, 24.54], [5.1, 5.349, 19.158], [3.399, 2.79, 20.393], [6.882, 9.041, 24.113], [1.679, 3.94, 20.54], [1.632, 6.376, 23.016], [6.883, 0.008, 22.719], [3.38, 7.786, 22.53], [8.605, 6.646, 20.762], [1.318, 10.256, 12.481], [4.316, 0.883, 14.841], [5.085, 5.476, 16.912], [8.791, 1.284, 13.761], [6.246, 8.228, 15.999], [6.929, 4.324, 18.85], [6.53, 0.361, 15.5], [4.81, 9.712, 13.612], [0.938, 1.877, 16.462], [6.855, 6.421, 16.551], [9.45, 3.248, 15.665], [8.044, 1.875, 15.525], [8.666, 5.996, 17.114], [3.58, 2.53, 15.955], [3.456, 4.106, 18.662], [2.974, 8.228, 16.342], [7.926, 3.716, 12.94], [10.136, 5.516, 14.893], [3.525, 4.451, 16.103], [6.953, 9.646, 18.096]]}, "structure_after_r2SCAN": {"cell_angstrom": [10.5, 10.5, 30.0], "elements": "O Si Si Si O O O Si O O O Si Si O Si O Si Si Si O Si O O Si O O O Si Si O O O O O Si O O Si O O Si O O O O Si O O Si O O O O Si O Si O O O Si Si O O Si O O O O O O O O O O O O O O O Hf O O O Hf O O O Hf O O Hf O Hf O O O O Hf O O O Hf O O Hf O O Hf Hf Hf O O O Hf O Hf O O O O O Hf Hf Hf Hf O O O Hf Hf O O Hf O O O Hf Hf Hf O Hf O O O Ra Zr O O O O O O Ra Zr O Zr O O O Ra O Ra Zr O", "tags": "00111100000110111001000110100110001110100111110011010100111110001101111012212111111212121221211121122221122121122121221212122111122212221121222111111111111111111111", "positions_angstrom": [[3.377, 3.662, 6.138], [4.443, 4.417, 7.121], [6.931, 6.31, 9.294], [6.281, 9.648, 16.287], [7.378, 5.548, 14.49], [1.338, 7.616, 12.839], [4.053, 10.207, 8.586], [3.452, 9.07, 7.583], [10.32, 10.194, 5.951], [0.429, 7.787, 7.234], [9.6, 4.135, 7.449], [5.144, 8.44, 12.494], [4.734, 10.252, 10.074], [0.727, 4.237, 5.494], [8.821, 2.343, 12.451], [3.664, 0.74, 10.823], [0.496, 6.947, 11.669], [1.226, 7.245, 8.583], [0.24, 4.218, 8.568], [3.244, 5.033, 14.009], [5.361, 7.169, 7.066], [0.87, 9.965, 8.406], [9.397, 2.346, 5.46], [8.042, 7.94, 11.651], [0.508, 1.056, 10.44], [4.699, 8.564, 6.679], [8.21, 1.659, 11.128], [9.644, 3.925, 5.862], [10.428, 0.563, 9.081], [6.306, 3.108, 14.772], [8.897, 10.397, 9.27], [4.219, 6.012, 6.999], [7.773, 5.666, 8.093], [6.551, 6.678, 6.074], [3.586, 2.202, 11.542], [4.83, 3.002, 10.911], [10.317, 3.702, 10.006], [0.819, 9.331, 6.906], [6.762, 1.378, 18.521], [2.749, 7.837, 8.421], [1.814, 3.294, 6.34], [7.869, 7.16, 10.253], [4.716, 8.872, 10.961], [5.238, 9.096, 20.002], [10.366, 2.929, 12.473], [4.122, 5.562, 12.74], [6.019, 4.172, 6.729], [0.948, 5.666, 8.679], [7.881, 0.215, 10.46], [6.294, 0.219, 10.04], [9.992, 1.498, 7.828], [9.407, 7.233, 12.207], [1.41, 1.772, 5.93], [4.67, 4.411, 10.139], [2.364, 9.515, 6.455], [7.235, 5.285, 6.584], [4.255, 7.162, 12.998], [2.208, 3.057, 11.276], [0.732, 7.615, 10.169], [0.731, 3.715, 11.343], [6.761, 4.259, 13.725], [4.112, 3.984, 8.646], [5.928, 7.349, 8.594], [10.37, 1.303, 6.246], [6.104, 5.142, 10.028], [3.68, 1.882, 13.1], [1.483, 3.366, 7.938], [8.237, 9.54, 11.543], [6.671, 7.833, 12.513], [0.734, 5.307, 11.763], [3.732, 5.335, 11.147], [8.346, 4.826, 5.467], [3.28, 1.286, 18.548], [3.393, 5.186, 22.335], [10.392, -0.065, 22.332], [8.662, 1.315, 20.367], [6.892, 7.714, 22.144], [5.07, 1.305, 20.458], [5.55, 4.82, 12.842], [3.349, 7.891, 20.028], [5.146, 3.839, 20.245], [1.669, 1.353, 20.564], [2.509, -0.039, 14.953], [10.393, 3.712, 23.72], [1.588, 9.067, 20.496], [8.641, 2.418, 24.092], [10.418, 4.078, 18.407], [1.642, 1.049, 22.614], [1.833, 5.095, 16.521], [5.142, 7.671, 24.1], [3.393, 3.711, 23.717], [6.646, 6.787, 18.381], [5.144, 1.048, 22.614], [0.044, 6.603, 18.58], [1.707, 6.548, 20.459], [8.894, 0.668, 16.642], [3.391, 2.46, 22.131], [8.713, 0.167, 18.576], [3.176, 9.272, 18.529], [1.646, 4.859, 24.151], [3.392, -0.067, 22.328], [8.642, 6.304, 22.632], [1.642, 2.418, 24.085], [8.686, 3.832, 20.254], [1.668, 5.288, 18.673], [8.643, 10.115, 24.148], [10.393, 5.188, 22.339], [6.875, 7.912, 20.025], [10.392, 8.968, 23.727], [1.63, -0.031, 19.095], [3.394, 6.581, 18.487], [5.142, 2.417, 24.086], [10.385, 2.464, 22.133], [8.81, 5.288, 18.729], [5.143, 4.858, 24.15], [10.358, 7.972, 20.0], [10.384, 7.715, 22.145], [8.64, 7.672, 24.106], [0.07, 1.363, 18.586], [6.891, 2.462, 22.132], [4.733, 10.082, 16.661], [8.642, 1.051, 22.617], [6.927, 2.754, 19.986], [5.145, 6.3, 22.628], [6.894, 3.71, 23.72], [8.501, 9.077, 19.949], [5.126, 6.56, 20.484], [10.491, 9.389, 18.474], [5.011, 0.132, 18.72], [3.393, 8.967, 23.723], [6.894, 5.187, 22.336], [1.644, 10.114, 24.145], [10.417, 2.748, 20.036], [5.141, 10.113, 24.146], [1.64, 7.672, 24.098], [8.644, 4.86, 24.152], [5.137, 5.294, 18.81], [3.423, 2.706, 20.0], [6.893, 8.966, 23.726], [1.714, 3.852, 20.146], [1.643, 6.301, 22.628], [6.893, -0.067, 22.332], [3.39, 7.711, 22.143], [8.611, 6.565, 20.398], [1.42, 10.197, 12.371], [4.252, 0.803, 14.723], [5.114, 5.462, 16.587], [8.816, 1.266, 13.648], [6.286, 8.178, 15.621], [6.952, 4.25, 18.471], [6.496, 0.346, 15.229], [4.74, 9.62, 13.495], [0.852, 1.877, 16.126], [6.895, 6.39, 16.244], [9.278, 3.293, 15.542], [7.967, 1.893, 15.364], [8.699, 6.014, 16.825], [3.575, 2.399, 15.83], [3.518, 4.029, 18.276], [3.162, 7.978, 15.676], [7.929, 3.672, 12.752], [10.192, 5.497, 14.628], [3.571, 4.311, 15.952], [6.971, 9.528, 17.77]]}, "run_times": ["melt and quench of 2 cells with the learned potential PET-MAD, 64 runs (164 atoms): 1,951 to 5,797 s each on 4 vCPUs (AMD EPYC, Intel Xeon).", "r²SCAN relaxation, 128 runs (164 atoms): 260 to 1,866 s each on 16 vCPUs (AMD EPYC, Intel Xeon).", "HSE06 single point, 4 runs (164 atoms): 632 to 1,075 s each on 16 vCPUs (AMD EPYC, Intel Xeon)."]}